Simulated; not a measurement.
{"formula": "K3IBrCl", "space_group": "P2_1/m", "property": "band gap", "method": {"name": "HSE06, without phonons or spin–orbit coupling, but for the values that name the coupling", "program": "dft"}, "notes": ["The change that spin–orbit coupling makes to the gap is from HSE06 made self-consistent with it."], "structure": {"cell": {"a": 8.033, "b": 4.616, "c": 12.138, "beta": 102.35}, "sites": [["K", "2e", 0.043, 0.25, 0.1621], ["K", "2e", 0.2335, 0.25, 0.5077], ["K", "2e", 0.5618, 0.25, 0.1654], ["I", "2e", 0.6493, 0.25, 0.6908], ["Br", "2e", 0.2358, 0.25, 0.9516], ["Cl", "2e", 0.87, 0.25, 0.3597]], "relaxed_in": "r²SCAN+rVV10", "starting_structure": "a calculated one from the Alexandria database"}, "values": {"band_gap_eV": 5.14, "gap_type": "direct", "valence_top_at": "Γ", "conduction_bottom_at": "Γ", "least_direct_gap_eV": 5.14, "band_gap_with_spin_orbit_eV": 4.93, "least_direct_gap_with_spin_orbit_eV": 4.93}, "ground_state": {"method": "r²SCAN+rVV10", "program": "dft", "energy_above_hull_meV_per_atom": 31, "band_gap_eV": 4.62, "band_gap_with_spin_orbit_eV": 4.43, "magnetic_order": "none"}, "notes_on_the_results": {"on_the_method": {"known_error": "In our tests on ten ionic halides to which it gave 4 to 6 eV, HSE06 was 1.1 to 2.6 eV narrower than the measured band gap."}}, "run_times": {"this_property": ["HSE06 single point with band energies (12 atoms, 12 k-points, bands at 7 k-points): 17 s on 16 vCPUs (Intel Xeon).", "HSE06 single point (12 atoms, 12 k-points): 13 s on 16 vCPUs (Intel Xeon).", "HSE06+SOC single point (12 atoms, 12 k-points): 57 s on 16 vCPUs (Intel Xeon).", "Together these used 23 vCPU-minutes."]}}